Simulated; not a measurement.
{"formula": "La6AuIn", "space_group": "I4/mmm", "property": "Bader charges", "method": {"name": "r²SCAN, with Bader's analysis of the density", "program": "our DFT code", "known_error": "In our tests on over 100 crystals, our DFT code's and VASP's mean charges of an element differed by 0.01 e in the median, and by about 0.3 e at most, in perchlorates, where our DFT code's match a calculation with all the electrons."}, "notes": ["Sites are numbered by element in the order of the structure's list, and are given only where an element's atoms differ by 0.05 e or more.", "A Bader charge is not an oxidation state: in a salt it's usually smaller, and in an alloy it also counts how the atoms share the space.", "Our own script averages the atoms' charges, and gives any maximum of the density on a bond between two like atoms of a non-metal or metalloid to those atoms.", "Electrons between the atoms, as in an electride, count as an atom's unless the density has a maximum there.", "The values leave out spin–orbit coupling."], "values": {"mean_charges_e": {"La": 0.48, "Au": -1.52, "In": -1.35}, "charges_of_unlike_sites_e": {"La1": 0.05, "La2": 0.69}, "mean_basin_volumes_Å3": {"La": 31.8, "Au": 34.8, "In": 32.8}}, "structure": {"cell": {"a": 5.636, "c": 16.264}, "sites": [["La", "4e", 0, 0, 0.277], ["La", "8g", 0, 0.5, 0.1091], ["Au", "2a", 0, 0, 0], ["In", "2b", 0, 0, 0.5]], "relaxed_in": "r²SCAN", "starting_structure": "a calculated one from the Alexandria database"}, "ground_state": {"method": "r²SCAN", "program": "our DFT code", "energy_above_hull_meV_per_atom": 90, "magnetic_order": "none"}, "run_times": {"this_property": ["Our DFT code, r²SCAN single point with Bader charges (8 atoms, 392 k-points): 27 s on 4 vCPUs (AMD EPYC)."]}}